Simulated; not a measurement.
{"reaction": "[MoO₂F₃(OH)]²⁻ + HF ⇌ [MoO₂F₄]²⁻ + H₂O", "what": "Exchange of hydroxide, oxide or water for HF, to give Mo(VI) with 4 × fluoride, at a net charge of −2", "ligand": {"name": "fluoride", "as_a_neutral_molecule": "HF", "SMILES_without_its_movable_protons,_and_with_its_donors_numbered": "[F-:1]"}, "about": "An equilibrium in water at 25 °C and infinite dilution, of the sort that decides what wet etches, cleans and polishes dissolve and keep in solution. A complex here has one central atom, and is given in its lowest form found, with whatever number of bound waters that has. Ions and ligands are crossed to fill series, so many of these species would really precipitate, polymerise or react further, or form too slowly to be seen, and none of that is considered.", "series": ["Exchange of hydroxide, oxide or water for HF, to give M(VI) with 4 × fluoride, at a net charge of −2", "Exchange of hydroxide, oxide or water for L, with a charge of 0, to give Mo(VI) with 4 × L, at a net charge of −2", "Exchange of hydroxide, oxide or water for HF, to give Mo(VI) with n × fluoride, at a net charge of −2", "Exchange of hydroxide, oxide or water for HF, to give Mo(VI) with 4 × fluoride, at a net charge of q"], "method": {"solvent": "There are two models of the water, both inside a continuum. The fuller one gives each solute 12 explicit outer waters, beyond any that are bound to its centre. The other has no outer waters. The continuum has no hydrogen bonds, and hydrates small or highly charged ions too weakly, so without outer waters a reaction that neutralises charge is often too favourable by many powers of ten.", "structures": "The learned potential OrbMol-v2, with a cheap continuum and corrections from DFT, searched the number of bound waters, the donors, the protons' places, the shape and the conformation. The lowest forms were then relaxed in B3LYP-D4 by PySCF, in C-PCM water with SMD's radii, with def2-SVP on H to F, def2-TZVP on heavier atoms (less the main groups' f functions), and diffuse functions on N, chalcogens and halogens. They were ranked by their free energy in ωB97M-V, the main method, less 8 kJ/mol for each bound water, which is our estimate of its gain from outer waters. The lowest was given outer waters, as were any close second and any likely form with one or two more bound waters, which may last only among outer ones. The lowest of those was then taken, by that method and the potential's vibrations, or by DFT's own where those were in doubt. It's used in every method. The model with no outer waters uses the form from which that cluster was begun, which needn't be its own lowest. Except under its clusters, a species is described below as it is with no outer waters.", "outer_waters": "The learned potential searched about 250 arrangements of the outer waters on that form, and B3LYP-D4 relaxed the whole of the likeliest cluster in which the solute keeps its protons and ligands. Its vibrations are from one-sided differences of DFT's forces, less the potential's estimate of their anharmonic error. A solute X has the chemical potential of X(H₂O)₁₂, less that of (H₂O)₁₂ at a twelfth of the liquid's concentration. One minimum so stands for the liquid's many arrangements. Bound waters may come off as it relaxes, which leaves more than 12 outer ones, and those further ones are subtracted at water's own chemical potential. The solute's conformation isn't searched again among the waters, so it may keep an inner hydrogen bond that they would really open. A free ligand, or an ion with only water's ligands, usually has the mean of two or three independent searches. Any CCSD(T) value with outer waters is ωB97M-V's, plus what CCSD(T) changes in the reaction without them, in which each proton is for this counted as H₃O⁺ less H₂O. There is none if a species has another form among the waters.", "free_energies": "All methods share the terms for nuclear motion: a rigid rotor with B3LYP-D4's unscaled harmonic vibrations, from differences of its forces, with Grimme's free-rotor entropy for modes under about 100 cm⁻¹. Small imaginary wavenumbers, which waters' nearly free turns often give, count as real. The terms include the spin's multiplicity and the symmetry number, which for a complex and its clusters is that of its donors on the nearest ideal polyhedron, halved if it's chiral and its ligand isn't. A linear complex has the whole molecule's, if that is larger. Other forms, conformers and orbital degeneracy aren't counted. Solutes are at 1 mol/L, and water is the pure liquid.", "stand_ins": "So it searched again, with a closed-shell element standing in for the centre, for the forms and outer waters of [MoO₂F₃(OH)]²⁻, and for the forms and outer waters of [MoO₂F₄]²⁻. DFT relaxed both results with the real element, and the second was taken if it was clearly lower or a new form.", "energies": "Final energies are single points by PySCF, in the def2-TZVPD basis with density fitting, in SMD's continuum of water at 25 °C, with SMD18's radii for Br and I and at least 2 Å for each metal. Elements past Kr have def2's scalar-relativistic core potentials, and there is no other relativity, no spin–orbit coupling and no counterpoise correction. The second continuum is C-PCM, with 1.2 times the van der Waals radii (1.32 Å for H, and at least 2.4 Å for metals) and no surface tensions. The values in a vacuum are on the same structures. There most ions with two or more negative charges don't bind their last electrons, which only the basis holds in. CCSD(T) is a composite estimate of its basis limit in a vacuum, with ωB97M-V's solvation energy added: Hartree–Fock in quadruple zeta, MP2's correlation extrapolated from triple and quadruple zeta (both by PySCF), and Psi4's DLPNO-CCSD(T) less its local MP2 in triple zeta, with its normal cut-offs, but for a tight one on pairs and looser ones on triples. The bases are jun-cc-pV(n+d)Z for H, B to F and Al to Cl, cc-pwCVnZ for the d block, and aug-cc-pwCVnZ less its highest diffuse shell for the heavier p block, with core potentials from Cu on. The d block's outer cores and the heavier p block's d shells are correlated, and other cores are frozen. On 14 small reactions of ours, the local approximation was 0.014 eV (0.6% of their mean size) from canonical CCSD(T) on average, and at most 0.04 eV (3%), and bound every complex a little too weakly. The local approximation can err more for a metal's oxo ions than for other species. On seven such reactions it was within 0.04 eV of canonical CCSD(T) for four, and off by 1.0, 2.2 and 2.3 powers of ten for the rest, the last being for HMnO₄'s pKa with no outer waters, which it puts at −2.0 against the canonical −4.3 (about 50% off).", "water": "With outer waters, a water molecule's chemical potential is the step from (H₂O)₁₂ to (H₂O)₁₃, by the means of about 16 searches of each. Without them, it's that of one molecule in the continuum, at 55.34 mol/L.", "properties": "Charges, spins and Wiberg's bond orders are of ωB97M-V's orbitals in SMD, in intrinsic atomic orbitals that are built on the free atoms' Hartree–Fock orbitals. The frontier levels are that calculation's too, where the lowest empty one is often a diffuse state, and the dipole is about the centre of mass.", "tests": "Of 464 species that were searched again with twice the starts, 13 came out over 14 kJ/mol lower with outer waters, which is 2.5 powers of ten in a constant, and 13 as much higher. The largest fall was 25 kJ/mol. Of 925 searches of outer waters on ions that had several, 1 ended over 25 kJ/mol above their middle one, or the lower of two. Such a stray is left out, but wouldn't be noticed in a complex with a ligand, which nearly always has only one. In 189 reactions with no outer waters, ωB97M-V/def2-QZVPPD was 2.9 kJ/mol from the main method on average (4.2% of their free energies' mean size). In 189 reactions with no outer waters, ωB97M-V by Psi4 was 0.9 kJ/mol from the main method on average (1.3% of their free energies' mean size).", "runs": "The runs below include those on rival forms, whose warnings needn't apply to the forms that are used."}, "results": [{"model": "with 12 outer waters", "equation": "[MoO₂F₃(OH)]²⁻ + HF ⇌ [MoO₂F₄]²⁻ + H₂O", "known_error": "We found too few measured constants of this sort to check it. As a rough guide, this is the check of our binding constants. Against 553 binding constants that were measured, or follow from measured constants, ωB97M-V's values with 12 outer waters were 2.5 powers of ten off on average (50% of their mean size), with a mean error of +1.8.", "scatter": "Independent searches of one solute's outer waters scatter by about 6 kJ/mol, which here is a standard deviation of about 1.5 in the value.", "log₁₀ K of exchange": {"ωB97M-V": 3.9, "PBE0-D3(BJ)": 2.5, "r²SCAN-D4": 1.9, "CCSD(T)": 3.7}, "agreement": "The 4 methods agree in sign, and span 2.0, or 51% of ωB97M-V's value. They share the structures and the model of the water, whose errors aren't in that spread."}, {"model": "with no outer waters", "equation": "[MoO₂F₃(OH)]²⁻ + HF ⇌ [MoO₂F₄]²⁻ + H₂O", "known_error": "We found too few measured constants of this sort to check it. As a rough guide, this is the check of our binding constants. Against 553 binding constants that were measured, or follow from measured constants, ωB97M-V's values with no outer waters were 9.3 powers of ten off on average (185% of their mean size), with a mean error of +9.3.", "log₁₀ K of exchange": {"ωB97M-V": 8.1, "PBE0-D3(BJ)": 7.8, "r²SCAN-D4": 8.4, "LC-ωPBE-D3(BJ)": 8.5, "CCSD(T)": 7.8}, "agreement": "The 5 methods agree in sign, and span 0.7, or 9% of ωB97M-V's value. They share the structures and the model of the water, whose errors aren't in that spread.", "in_another_continuum": {"ωB97M-V in C-PCM": 8.5}}], "free_energy's_parts_kJ_per_mol": {"ωB97M-V energy in a vacuum": -65.4, "ωB97M-V SMD solvation": 7.6, "B3LYP-D4 nuclear motion, with spin and symmetry": 11.9, "total with no outer waters": -46.0, "ωB97M-V change to the model with outer waters": 23.7, "total with 12 outer waters": -22.2}, "species": [{"species": "[MoO₂F₃(OH)]²⁻", "spin": "singlet", "coordination_number": 6, "shape": "distorted octahedral", "opposite_each_other": ["F and O", "F and O", "F and OH"], "bonds_to_the_centre": [{"donor": "F", "B3LYP-D4_lengths_Å": [1.977, 2.074, 2.075], "ωB97M-V_bond_orders": [0.48, 0.35, 0.35]}, {"donor": "O", "B3LYP-D4_lengths_Å": [1.722, 1.727], "ωB97M-V_bond_orders": [1.68, 1.63]}, {"donor": "OH", "B3LYP-D4_lengths_Å": [1.963], "ωB97M-V_bond_orders": [0.68]}], "ωB97M-V_charges_e": {"Mo": 1.98, "F, on average": -0.7, "O, on average": -0.69, "OH": -0.49}, "most_positive_proton": {"on": "O", "ωB97M-V_charge_e": 0.391, "B3LYP-D4_bond_length_Å": 0.97}, "ωB97M-V_levels_eV": {"highest filled": -10.272, "lowest empty": 0.386}, "ωB97M-V_dipole_D": 2.6, "ωB97M-V_SMD_solvation_energy_kJ_per_mol": -877.3, "CCSD_T1_diagnostic": 0.024, "B3LYP-D4_zero_point_energy_kJ_per_mol": 63.7, "symmetry_number": 1, "searched": {"relaxations by the learned potential": 704, "constitutions ranked by DFT": 18, "forms that DFT began to relax": 18}, "its_clusters_with_outer_waters": [{"hydrogen_bonds_given_to_the_outer_waters": 1, "hydrogen_bonds_taken_from_them": 8, "ωB97M-V_charge_on_them_e": -0.41, "B3LYP-D4_bonds_to_the_centre_Å": {"F": [1.945, 2.114, 2.141], "O": [1.702, 1.728], "OH": [1.953]}, "ωB97M-V_chemical_potential_less_that_with_no_outer_waters_kJ_per_mol": -20.3}]}, {"species": "HF", "spin": "singlet", "most_positive_proton": {"on": "F", "ωB97M-V_charge_e": 0.511, "B3LYP-D4_bond_length_Å": 0.936}, "ωB97M-V_most_negative_donor's_charge_e": -0.51, "ωB97M-V_levels_eV": {"highest filled": -14.327, "lowest empty": 2.126}, "ωB97M-V_dipole_D": 2.17, "ωB97M-V_SMD_solvation_energy_kJ_per_mol": -17.9, "CCSD_T1_diagnostic": 0.01, "B3LYP-D4_zero_point_energy_kJ_per_mol": 23.4, "symmetry_number": 1, "searched": {"relaxations by the learned potential": 88, "constitutions ranked by DFT": 1, "forms that DFT began to relax": 1}, "its_clusters_with_outer_waters": [{"hydrogen_bonds_given_to_the_outer_waters": 1, "hydrogen_bonds_taken_from_them": 2, "ωB97M-V_charge_on_them_e": 0.17, "ωB97M-V_chemical_potential_less_that_with_no_outer_waters_kJ_per_mol": -12.1}, {"hydrogen_bonds_given_to_the_outer_waters": 1, "hydrogen_bonds_taken_from_them": 1, "ωB97M-V_charge_on_them_e": 0.16, "ωB97M-V_chemical_potential_less_that_with_no_outer_waters_kJ_per_mol": -9.1}, {"hydrogen_bonds_given_to_the_outer_waters": 1, "hydrogen_bonds_taken_from_them": 2, "ωB97M-V_charge_on_them_e": 0.17, "ωB97M-V_chemical_potential_less_that_with_no_outer_waters_kJ_per_mol": -8.6}]}, {"species": "[MoO₂F₄]²⁻", "spin": "singlet", "coordination_number": 6, "shape": "octahedral", "opposite_each_other": ["F and F", "F and O", "F and O"], "bonds_to_the_centre": [{"donor": "F", "B3LYP-D4_lengths_Å": [1.948, 1.949, 2.056, 2.056], "ωB97M-V_bond_orders": [0.53, 0.53, 0.37, 0.37]}, {"donor": "O", "B3LYP-D4_lengths_Å": [1.72, 1.72], "ωB97M-V_bond_orders": [1.68, 1.68]}], "ωB97M-V_charges_e": {"Mo": 2.02, "F, on average": -0.66, "O, on average": -0.68}, "ωB97M-V_levels_eV": {"highest filled": -10.392, "lowest empty": 0.197}, "ωB97M-V_dipole_D": 2.56, "ωB97M-V_SMD_solvation_energy_kJ_per_mol": -856.8, "CCSD_T1_diagnostic": 0.0238, "B3LYP-D4_zero_point_energy_kJ_per_mol": 34.8, "symmetry_number": 2, "searched": {"relaxations by the learned potential": 704, "constitutions ranked by DFT": 14, "forms that DFT began to relax": 14}, "B3LYP-D4_harmonic_wavenumbers_cm⁻¹": "112 164 189 234 258 280 286 287 372 378 412 510 522 870 944", "B3LYP-D4_atoms_Å": "Mo 0.000 0.000 0.000; F -0.588 1.061 1.525; F 1.875 0.316 0.782; F 0.931 -1.266 -1.153; F 0.125 -1.509 1.390; O 0.220 1.350 -1.043; O -1.576 -0.537 -0.429", "its_clusters_with_outer_waters": [{"hydrogen_bonds_given_to_the_outer_waters": 0, "hydrogen_bonds_taken_from_them": 7, "ωB97M-V_charge_on_them_e": -0.37, "B3LYP-D4_bonds_to_the_centre_Å": {"F": [1.941, 1.942, 2.105, 2.109], "O": [1.702, 1.71]}, "ωB97M-V_chemical_potential_less_that_with_no_outer_waters_kJ_per_mol": -15.5}], "the_first_cluster's_B3LYP-D4_atoms_Å": "Mo 0.000 0.000 0.000; F -0.801 0.484 1.701; F 1.704 -0.201 1.221; F 1.125 -0.929 -1.280; F -0.241 -1.959 0.742; O 0.502 1.577 -0.430; O -1.469 -0.167 -0.844; O 1.612 1.075 5.349; H 0.836 0.540 5.071; H 2.324 0.404 5.464; O -1.982 -2.506 2.731; H -1.382 -2.369 1.964; H -1.546 -1.990 3.439; O -4.093 -0.891 1.951; H -4.896 -1.269 2.339; H -3.365 -1.487 2.254; O 2.302 1.936 2.797; H 2.089 1.171 2.220; H 2.063 1.644 3.710; O -1.909 3.700 1.897; H -0.946 3.850 2.074; H -2.346 4.515 2.186; O 2.001 -1.871 3.270; H 1.889 -2.751 2.854; H 1.963 -1.249 2.504; O 3.029 -2.938 -0.711; H 2.569 -3.392 0.026; H 2.420 -2.213 -0.944; O 0.774 4.088 2.209; H 1.322 3.286 2.428; H 0.996 4.738 2.892; O -0.322 -0.668 4.202; H -0.510 -0.146 3.398; H 0.467 -1.201 3.945; O 1.437 -3.885 1.430; H 0.740 -3.243 1.150; H 1.001 -4.749 1.480; O -1.706 3.416 -0.877; H -1.854 3.550 0.087; H -0.941 2.813 -0.900; O 3.548 -0.944 5.321; H 3.060 -1.387 4.584; H 3.501 -1.564 6.064"}], "run_times": ["a search by a learned potential (OrbMol-v2, with a cheap continuum), with single points by B3LYP-D4 in C-PCM water in PySCF, 4 runs (2 to 11 atoms): 18 to 82 s each on 8 vCPUs (AMD EPYC).", "relaxation of the likeliest forms by B3LYP-D4 in C-PCM water, in PySCF, 6 runs (2 to 8 atoms): 16 to 240 s each on 4 vCPUs (AMD EPYC, Intel Xeon).", "a search by a learned potential (OrbMol-v2, with a cheap continuum), with single points and forces by B3LYP-D4 in C-PCM water in PySCF, 2 runs (11 to 13 atoms): 160 to 204 s each on 8 vCPUs (AMD EPYC).", "a search by a learned potential (OrbMol-v2, with a cheap continuum and a closed-shell stand-in for the centre), with single points by B3LYP-D4 in C-PCM water in PySCF, 2 runs (10 to 11 atoms): 47 to 81 s each on 8 vCPUs (AMD EPYC, Intel Xeon).", "a search by a learned potential (OrbMol-v2, with a cheap continuum and a closed-shell stand-in for the centre), with single points and forces by B3LYP-D4 in C-PCM water in PySCF, 2 runs (10 to 11 atoms): 98 to 262 s each on 8 vCPUs (AMD EPYC).", "relaxation of the likeliest forms by B3LYP-D4 in C-PCM water, in PySCF, 2 runs (10 to 11 atoms): 55 to 223 s each on 8 vCPUs (AMD EPYC, Intel Xeon).", "vibrations by B3LYP-D4 in C-PCM water, in PySCF, 4 runs (2 to 8 atoms): 5 to 177 s each on 4 vCPUs (AMD EPYC, Intel Xeon).", "def2-TZVPD single points in PySCF, in four functionals in SMD water, and in ωB97M-V also in C-PCM and a vacuum, 6 runs (2 to 8 atoms): 9 to 300 s each on 4 vCPUs (AMD EPYC, Intel Xeon).", "a search for forms with more bound waters by a learned potential (OrbMol-v2, with a cheap continuum), with single points by B3LYP-D4 in C-PCM water in PySCF, 2 runs (10 to 11 atoms): 28 to 33 s each on 8 vCPUs (AMD EPYC, Intel Xeon).", "a search of outer waters by a learned potential (OrbMol-v2, with a cheap continuum), 5 runs (38 to 44 atoms): 374 to 795 s each on 32 vCPUs (AMD EPYC, Intel Xeon).", "relaxation with outer waters by B3LYP-D4 in C-PCM water, in PySCF, 7 runs (38 to 44 atoms): 313 to 2,108 s each on 16 vCPUs (AMD EPYC, Intel Xeon).", "a search of outer waters by a learned potential (OrbMol-v2, with a cheap continuum), with a closed-shell stand-in for the centre, 2 runs (43 to 44 atoms): 551 to 1,026 s each on 32 vCPUs (AMD EPYC, Intel Xeon).", "vibrations with outer waters by B3LYP-D4 in C-PCM water, in PySCF, 5 runs (38 to 44 atoms): 856 to 2,536 s each on 32 vCPUs (AMD EPYC, Intel Xeon).", "def2-TZVPD single points in PySCF, in three functionals in SMD water, 2 runs (43 to 44 atoms): 706 to 939 s each on 16 vCPUs (AMD EPYC).", "def2-TZVPD single points in PySCF, in three functionals in SMD water, 3 runs (38 atoms): 551 to 857 s each on 8 vCPUs (AMD EPYC, Intel Xeon)."]}